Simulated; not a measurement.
{"formula": "Mg2Al2S5", "space_group": "P-3m1", "property": "electronic permittivity and Born charges", "method": {"name": "HSE06 perturbation theory, with the ions held, on the structure from r²SCAN+rVV10", "program": "dft", "known_error": "In our tests of HSE06 on 19 crystals without moments, the electronic permittivity was typically 2% from the measured one, and at worst 35% too low."}, "notes": ["Those differ slightly, which adds to the error of any difference between the runs, and can by itself fail a check.", "The indices and the reflectance, at normal incidence, hold well below the gap and above the vibrations, and the polarisability is by Clausius and Mossotti's relation. A single permittivity is a mean over directions, and the single index and the reflectance follow from the mean electronic permittivity. The principal indices are listed lowest first, and the birefringence is their spread.", "Tensors have x along a and y in the plane of a and b, and a Born tensor is that of the atom at its site's listed position, with a row for each direction of the field. An element's sites are numbered in the structure's order.", "The structure's stability wasn't tested in HSE06.", "The remaining notes are on the crystal's structure and ground state.", "The gap in r²SCAN+rVV10 is typically 20 to 30% too narrow, by our tests."], "caution": "Some of these results are doubtful; see the notes after them.", "values": {"electronic_permittivity": 4.55, "refractive_index": 2.13, "principal_refractive_indices": [2.101, 2.15, 2.15], "birefringence": 0.049, "reflectance_below_the_gap": 0.131, "electronic_polarisability_Å3_per_formula_unit": 23.1, "electronic_permittivity_tensor": [[4.62, 0, 0], [0, 4.62, 0], [0, 0, 4.41]], "born_charges_e": [{"site": "Mg", "mean": 2.2, "tensor": [[2.3, 0, 0], [0, 2.3, 0], [0, 0, 2.02]]}, {"site": "Al", "mean": 2.52, "tensor": [[2.64, 0, 0], [0, 2.64, 0], [0, 0, 2.28]]}, {"site": "S1", "mean": -2.26, "tensor": [[-2.38, 0, 0], [0, -2.38, 0], [0, 0, -2.02]]}, {"site": "S2", "mean": -1.79, "tensor": [[-2.15, 0, 0], [0, -2.15, 0], [0, 0, -1.07]]}, {"site": "S3", "mean": -1.81, "tensor": [[-1.6, 0, 0], [0, -1.6, 0], [0, 0, -2.23]]}]}, "structure": {"cell": {"a": 3.683, "c": 15.205}, "sites": [["Mg", "2d", "1/3", "2/3", 0.0992], ["Al", "2d", "1/3", "2/3", 0.6692], ["S", "1a", 0, 0, 0], ["S", "2d", "1/3", "2/3", 0.3934], ["S", "2d", "1/3", "2/3", 0.811]], "relaxed_in": "r²SCAN+rVV10", "starting_structure": "a calculated one, made by putting other elements into a structure from the Materials Project or the Crystallography Open Database and relaxing it with the learned potential PET-OMat"}, "ground_state": {"method": "r²SCAN+rVV10", "program": "dft", "energy_above_hull_meV_per_atom": 29, "magnetic_order": "none"}, "notes_on_the_results": {"notes": ["The field's k-mesh was a little too coarse. So HSE06's response is corrected by two thirds of the change that r²SCAN shows from that mesh to a converged one, since HSE06's electronic permittivity changed by about that share in our tests. Uncorrected, the mean electronic permittivity is 4.51."]}, "run_times": {"this_property": ["HSE06 single point (9 atoms, 36 k-points): 6 s on 16 vCPUs (AMD EPYC).", "HSE06 DFPT permittivity and Born charges with their ground state (9 atoms, 36 k-points): 3.1 min on 16 vCPUs (AMD EPYC).", "r²SCAN DFPT permittivity and Born charges with their ground state (9 atoms, 36 k-points): 29 s on 4 vCPUs (AMD EPYC).", "r²SCAN DFPT permittivity and Born charges with their ground state (9 atoms, 144 k-points, further k-points of its own for the field's response): 79 s on 4 vCPUs (AMD EPYC 7R43).", "Together these used 59 vCPU-minutes."]}}